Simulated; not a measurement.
{"formula": "BiMnWO6", "space_group": "Cc", "property": "lattice thermal conductivity", "of": {"temperature_K": 600}, "method": {"name": "the phonons' Boltzmann equation with three-phonon, four-phonon and isotope scattering but none by spins, and wave-like tunnelling between branches, on forces from r²SCAN+U", "program": "The DFT code, phono3py 4.13 and FourPhonon 1.3, with our own scripts for the force constants", "known_error": "In our test of r²SCAN near 300 K on 7 crystals with such strongly damped phonons, it was typically a factor of 1.4 from the measured value, and mostly too low. None of those was a metal or a magnet, or held hydrogen."}, "notes": ["The crystal is taken as perfectly ordered, and any mixing of its elements on one kind of site, as in a solid solution, would usually lower the conductivity, and greatly if their masses differ widely.", "The conductivity is a mean over directions, for the perfect lattice as it is at 0 K, whether or not that survives to this temperature.", "The force constants were fitted to the forces in 142 randomly displaced supercells, with Born charges found by perturbation theory with PBEsol+U, on the crystal as relaxed in that, with a U of 3.9 eV on Mn and 6.2 eV on W.", "The forces are those of the ferromagnetic state that was calculated, at 0 K. Heat that the spins carry is left out, and so is their scattering of phonons. That scattering would lower the lattice's part, above all where the spins are disordered. In our test at 300 K, MnF₂, MnO and MnTe, and NiO and Fe₂O₃ with a U, came out at 0.7 to 1.4 times their measured conductivities, but Cr₂O₃ at 3.4 times.", "The strongest bonds set the cubic forces' share, which says little of a loosely held atom.", "The carriers' medians are weighted by the heat that each mode carries, and that of the free path needn't be the product of the other two. These medians follow whichever modes still carry the heat, so more scattering can raise them.", "Branches are counted from the lowest at each wavevector.", "The phonons' mesh has 350 wavevectors, and a listed mode's share of the heat is that of all its equivalent wavevectors together. The modes nearest Γ also stand for the longer waves that the mesh misses, so their shares, and those of the lowest frequencies, depend on the mesh. The four-phonon rates are sampled at random, so the lifetime and share of a mode that is scattered mostly that way can be far off.", "Tunnelling between branches is in the conductivity, and is left out of the shares of the heat and of the medians.", "The heat capacity and the diffusivity too are the vibrations' alone.", "Wavevectors q are in the reciprocal axes of the conventional cell.", "The vibrations are calculated without spin–orbit coupling, which can shift them with such heavy atoms.", "The remaining notes are on the crystal's structure and ground state.", "In our tests on oxides, the gap in r²SCAN with a U missed measured ones by 0.5 eV on average, and was about as often too wide as too narrow.", "r²SCAN+U can choose the wrong magnetic order, or give one to a crystal that really has none.", "With a U, an order of the d orbitals can distort a crystal far more than it really does."], "caution": "Some of these results are doubtful; see the notes after them.", "structure": {"cell": {"a": 5.125, "b": 9.182, "c": 9.994, "beta": 91.13}, "sites": [["Bi", "4a", 0, 0.0062, 0], ["Mn", "4a", 0.0066, 0.3346, 0.2725], ["W", "4a", 0.0079, 0.336, 0.7559], ["O", "4a", 0.1242, 0.4787, 0.6452], ["O", "4a", 0.1843, 0.186, 0.6688], ["O", "4a", 0.1847, 0.1939, 0.1653], ["O", "4a", 0.2948, 0.3322, 0.883], ["O", "4a", 0.3233, 0.3172, 0.3754], ["O", "4a", 0.363, 0.0024, 0.3646]], "relaxed_in": "r²SCAN+U (U = 1.7 eV on Mn and 3 eV on W)", "starting_structure": "a calculated one from the Alexandria database"}, "values": {"conductivity_W_per_m_K": 1.4, "conductivity_by_axis_W_per_m_K": {"a": 1.6, "b": 1.4, "c": 1.1}, "isotopically_pure_conductivity_W_per_m_K": 1.4, "conductivity_in_100_nm_grains_W_per_m_K": 1.3, "conductivity_by_axis_within_one_100_nm_grain_W_per_m_K": {"a": 1.5, "b": 1.4, "c": 1.1}, "frequency_below_which_heat_is_carried_in_100_nm_grains_cm-1": {"50%": 51, "90%": 326}, "percent_of_heat_by_the_lowest_three_branches_in_100_nm_grains": 55, "lattice_thermal_diffusivity_mm2_per_s": 0.47, "isochoric_heat_capacity_MJ_per_m3_K": 2.95, "heat_carriers": {"median_free_path_nm": 5.1, "median_speed_km_per_s": 1.9, "median_lifetime_ps": 2.6, "percent_of_heat_capacity_that_carries_half_the_heat": 0.76}, "frequency_below_which_heat_is_carried_cm-1": {"50%": 48, "90%": 310}, "percent_of_heat_by_frequency_cm-1": {"0 to 50": 53, "50 to 100": 24, "100 to 150": 5, "150 to 200": 2, "200 to 250": 3, "250 to 300": 3, "300 to 350": 3, "350 to 400": 2, "400 to 450": 1, "450 to 500": 1, "over 500": 5}, "percent_of_heat_by_branch": {"1": 20, "2": 20, "3": 19, "4": 5, "5": 6, "6": 3, "7 to 54": 27}, "modes_that_carry_the_most_heat": [{"branch": 3, "at": "q = (0, 1/5, 0)", "equivalent_wavevectors": 2, "frequency_cm-1": 34, "speed_km_per_s": 4.6, "lifetime_ps": 7.5, "percent_of_heat": 4.2}, {"branch": 3, "at": "q = (0, 0, 1/5)", "equivalent_wavevectors": 2, "frequency_cm-1": 28, "speed_km_per_s": 4.1, "lifetime_ps": 10, "percent_of_heat": 4.2}, {"branch": 1, "at": "q = (0, 1/5, 1/5)", "equivalent_wavevectors": 4, "frequency_cm-1": 22, "speed_km_per_s": 2.3, "lifetime_ps": 14, "percent_of_heat": 3.4}, {"branch": 2, "at": "q = (1/7, 0, 0)", "equivalent_wavevectors": 2, "frequency_cm-1": 28, "speed_km_per_s": 2.8, "lifetime_ps": 9.7, "percent_of_heat": 2.9}, {"branch": 3, "at": "q = (0, 1/5, 1/5)", "equivalent_wavevectors": 4, "frequency_cm-1": 46, "speed_km_per_s": 3.9, "lifetime_ps": 4.0, "percent_of_heat": 2.8}, {"branch": 3, "at": "q = (1/7, 0, 0)", "equivalent_wavevectors": 2, "frequency_cm-1": 48, "speed_km_per_s": 4.6, "lifetime_ps": 2.9, "percent_of_heat": 2.3}, {"branch": 2, "at": "q = (0, 1/5, 0)", "equivalent_wavevectors": 2, "frequency_cm-1": 23, "speed_km_per_s": 2.9, "lifetime_ps": 10, "percent_of_heat": 2.2}, {"branch": 2, "at": "q = (0, 1/5, 1/5)", "equivalent_wavevectors": 4, "frequency_cm-1": 25, "speed_km_per_s": 2.6, "lifetime_ps": 6.0, "percent_of_heat": 1.9}], "heat_capacity_weighted_anharmonic_linewidth_percent_of_frequency": 8.0, "cubic_forces_at_classical_thermal_displacements_percent_of_harmonic": 22, "four_phonon_percent_of_heat_carrying_phonons_scattering": 18, "tunnelling_percent_of_conductivity": 54}, "ground_state": {"method": "r²SCAN+U", "program": "dft", "energy_above_hull_meV_per_atom": 47, "magnetic_order": "ferromagnetic", "kind_of_order_is_decided_in_this_method": false}, "notes_on_the_results": {"notes": ["The conductivity would be 11% higher without four-phonon scattering, and unchanged in the relaxation-time approximation.", "Our own correction for the longest sound waves, which phono3py's mesh samples poorly, gives 7% of the conductivity.", "The grains' walls are taken to scatter every phonon. The conductivity in grains includes 0.76 W/(m K) of tunnelling, which was calculated again with the walls' scattering added to the modes' widths. The values by axis within one grain include tunnelling.", "Tunnelling isn't calculated again for the mean values without four-phonon scattering and with one isotope of each element, but is held at 0.76 W/(m K).", "By the fitted force constants, the lowest optical mode at Γ is 53 cm⁻¹, moving the atoms mostly along a, with 68% of its kinetic energy on Bi and 17% on W; and the lowest mode of the waves that double the cell, at q = (1/2, 1/2, 0), is 35 cm⁻¹, with 63% of its kinetic energy on Bi and 26% on W. Under 40 cm⁻¹ the fit can be off by tens of cm⁻¹, and can hide a weak instability. A mode can be low because its atoms are heavy, so these shares needn't show which atom is held most loosely.", "At 600 K its phonons are strongly damped. Heat then also shifts their frequencies, which is left out, and can change the value by a third or more.", "A separate calculation of its harmonic spectrum, by frozen waves, found no imaginary mode at its own wavevectors.", "The remaining notes are on the crystal's structure and ground state.", "The crystal's relaxation began in space group P-31c with 18 atoms in the primitive cell, and didn't keep that symmetry.", "The magnetic order is undecided, since the lowest states are too close to rank with confidence.", "The gap depends on the order: in r²SCAN+U and on the same k-points, another state, with opposed spins and no net moment, has a gap that is 0.14 eV wider."]}, "run_times": {"this_property": ["Drawing of randomly displaced supercells: 4 s on 4 vCPUs (AMD EPYC).", "r²SCAN+U single point, 146 runs (spin-polarised): from 12 s (54 atoms, 2×2×2 k-mesh) to 86 s (90 atoms, 12 k-points) on 16 vCPUs (AMD EPYC), summing to 1.8 h.", "PBEsol+U single point, 4 runs (18 atoms, spin-polarised): from 11 s (24 k-points, light settings) to 30 s (48 k-points) on 4 vCPUs (AMD EPYC), summing to 71 s.", "PBEsol+U single point (18 atoms, 160 k-points, spin-polarised): 19 s on 16 vCPUs (AMD EPYC).", "PBEsol+U search for the lowest filling of the orbitals, 2 runs (18 atoms, 12 k-points, spin-polarised, light settings): 13 s each on 4 vCPUs (AMD EPYC).", "PBEsol+U relaxation (18 atoms, 48 k-points, spin-polarised, 9 steps): 30 s on 16 vCPUs (AMD EPYC).", "PBEsol+U single point with band energies, 3 runs (18 atoms, 160 k-points, spin-polarised): from 20 s (bands at 25 k-points) to 33 s (bands at 79 k-points) on 16 vCPUs (AMD EPYC), summing to 76 s.", "PBEsol+U DFPT permittivity and Born charges with their ground state (18 atoms, 96 k-points, further k-points of its own for the field's response, spin-polarised): 91 s on 16 vCPUs (AMD EPYC).", "phono3py and FourPhonon, phonon Boltzmann transport with three-phonon scattering and randomly sampled four-phonon processes, after a fit of force constants to given forces (18 atoms, 350 three-phonon q-points): 8.1 min on 16 vCPUs (Intel Xeon).", "Together these used 31 vCPU-hours."]}}